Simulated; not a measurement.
{"formula": "CsH2PO4", "space_group": "P2_1/m", "property": "the elastic constants, and the bulk, shear and Young's moduli", "method": {"name": "small strains, starting from the crystal as relaxed in rVV10", "program": "VASP 6.6.1", "run_in": "rVV10", "as_run": ["VASP strained the relaxed crystal, in rVV10."], "by_quantity": ["bulk modulus: rVV10, Hill's mean"], "in_general": "The cell is strained slightly along each independent direction, its atoms are relaxed, and the elastic constants are read from the stresses, in the ground state's own method and magnetic order. The moduli are Hill's means for a dense polycrystal at 0 K. They say how a perfect crystal gives at first, and nothing of when it yields or breaks. Our DFT code, VASP or ABINIT gives the forces and stresses, and our own scripts fit the constants to them. Outside our DFT code they also relax the atoms, and they correct VASP's stress for its cutoff.", "caveats": ["In the real crystal, the H of each of the shortest hydrogen bonds lies in one of two places at random. Here it lies midway between them."]}, "notes": ["VASP strained the relaxed crystal, in rVV10."], "caution": "Some of these results are doubtful; see the notes after them.", "values": {"bulk_modulus_in_GPa": 27, "shear_modulus_in_GPa": 12, "Young's_modulus_in_GPa": 31}, "structure": {"cell": {"a": 4.948, "b": 6.247, "c": 7.8, "beta": 108.11}, "sites": [["Cs", "2e", 0.4787, 0.25, 0.7392], ["H", "2a", 0, 0, 0], ["H", "2e", 0.6818, 0.25, 0.3622], ["P", "2e", 0.0302, 0.25, 0.2392], ["O", "2e", 0.351, 0.25, 0.3244], ["O", "2e", 0.8967, 0.25, 0.402], ["O", "4f", 0.086, 0.5445, 0.875]], "relaxed_in": "rVV10", "starting_structure": "a calculated one from the Materials Project"}, "notes_on_the_results": {"notes": ["Elastic constants in GPa (atoms relaxed under strains of about 1%, x along a and y in the plane of a and b): C₁₁ = 87.2, C₁₂ = 16.5, C₁₃ = 11.6, C₂₂ = 39.3, C₂₃ = 16.5, C₃₃ = 42.9, C₄₄ = 9.9, C₅₅ = 6.3, C₆₆ = 11.0, C₁₅ = 5.2, C₂₅ = 0.1, C₃₅ = 5.3, C₄₆ = −2.6.", "A polycrystal, by Hill's mean: bulk modulus 26.7 GPa, shear modulus 11.7 GPa, Young's modulus 30.5 GPa, Poisson's ratio 0.31. The crystal is so anisotropic that the mean is only a rough guide, since Reuss's and Voigt's bounds put the shear modulus between 9.6 and 13.8 GPa."]}, "run_times": {"this_calculation": ["The learned potential PET-OMat, finite-difference Hessian to precondition DFT's relaxation, 9 runs (16 atoms): 10 to 14 s each on 4 vCPUs, summing to 1.8 min.", "VASP, rVV10 relaxation in a fixed cell for the elastic constants, 9 runs (16 atoms, 72 k-points): from 97 s (3 steps) to 6.5 min (5 steps) on 32 vCPUs, summing to 30 min.", "Together these used 16 vCPU-hours."]}}